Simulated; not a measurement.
{"property": "segregation of a dopant, solute or vacancy to a planar fault", "host": "Cu", "host_structure": "fcc", "fault": "intrinsic stacking fault on (1 1 1)", "guest": "Ag on a site of Cu", "series": ["Guests on sites of Cu at the intrinsic stacking fault on (1 1 1) in fcc Cu"], "definition": "A segregation energy is that of the cell with the guest at a site, less that with it at the reference, 11.4 Å from the fault's middle. A negative one means that the fault binds the guest.", "method": "r²SCAN, with plane waves and PAW, in a fixed periodic cell of 132 sites, in which the faults lie 23 Å apart and the guest 8.8 Å from its images. The learned potential PET-MAD, which knows no charge, relaxed 15 starts, with the guest or its neighbours pushed off each site. r²SCAN relaxed every atom, from each ideal site, keeping each start's symmetry. The plane waves faded out smoothly about a cutoff of 450 eV, with Gaussian smearing of 0.2 eV, and energies are taken to zero width. It was relaxed on 4×4×1 k-points, and its energy is on 7×7×2. The DFT code's search for lower electronic states ran on each final structure, on the coarser mesh, and included magnetic ones. PBEsol and RPBE repeated the main sites as single points on r²SCAN's structures, at 360 and 360 eV. The structures were scaled by 0.997 for PBEsol and 1.027 for RPBE, which brings the pure host to that functional's own volume. There is no spin–orbit coupling, and no vibration or temperature. Neighbours are listed out to 3.08 Å, or to 1.22 times the nearest one's distance if that is more.", "known_errors": "No segregation energy has been checked directly. The changes that they imply in an intrinsic fault's energy missed their check against four measured alloys of Cu and Ag, with 5 to 10% of solute: all fell, as measured, but the median error was 75% (8 mJ/m²), and the three of Cu fell too far. Wider or longer cells, or denser k-meshes, moved the energies of ten substitutional solutes in nonmagnetic elemental metals by 0.005 eV (5%) on average, and at most by 0.02. Larger cells weren't tried in compounds. A search with three times the starts and no symmetry changed one of 13 cases drawn at random, none of them an interstitial, by over 0.01 eV. That was Ni in TiN, by 0.06, which can leave its site in several directions. A metal's expansion is an estimate, corrected by the finer mesh's stress and a guessed stiffness, and can differ by 0.05 Å from its relaxed structure's.", "segregation_energy_on_the_site_nearest_the_fault's_middle_eV": {"r2SCAN": -0.016, "PBEsol": -0.015, "RPBE": -0.013}, "agreement": "The methods agree on the sign. They span 0.003, or 20% of their mean size.", "sites": [{"height_ang": -1.04, "segregation_energy_eV": {"r2SCAN": -0.016, "PBEsol": -0.015, "RPBE": -0.013}, "r2SCAN": {"without_the_guest": {"stacking": "hexagonal", "neighbours_ang": "9 Cu at 2.529, 3 Cu at 2.535", "bader_charge_e": 0.0}, "neighbours_ang": "6 Cu at 2.585, 3 Cu at 2.598, 3 Cu at 2.603", "move_off_the_site_ang": 0.0, "bader_charge_e": -0.17, "segregation_on_the_coarser_mesh_eV": -0.015}}, {"height_ang": -3.1, "segregation_energy_eV": {"r2SCAN": -0.004, "PBEsol": -0.003, "RPBE": -0.003}, "r2SCAN": {"without_the_guest": {"stacking": "cubic", "neighbours_ang": "12 Cu at 2.528", "bader_charge_e": 0.0}, "neighbours_ang": "6 Cu at 2.584, 6 Cu at 2.596", "move_off_the_site_ang": 0.0, "bader_charge_e": -0.17, "segregation_on_the_coarser_mesh_eV": -0.003}}, {"height_ang": -5.17, "segregation_energy_eV": {"r2SCAN": 0.0}, "r2SCAN": {"without_the_guest": {"stacking": "cubic", "neighbours_ang": "12 Cu at 2.528", "bader_charge_e": 0.0}, "neighbours_ang": "6 Cu at 2.584, 6 Cu at 2.596", "move_off_the_site_ang": 0.0, "bader_charge_e": -0.17, "segregation_on_the_coarser_mesh_eV": 0.001}}, {"height_ang": -9.3, "segregation_energy_eV": {"r2SCAN": 0.0}, "r2SCAN": {"without_the_guest": {"stacking": "cubic", "neighbours_ang": "12 Cu at 2.528", "bader_charge_e": 0.0}, "neighbours_ang": "6 Cu at 2.584, 6 Cu at 2.596", "move_off_the_site_ang": 0.0, "bader_charge_e": -0.17, "segregation_on_the_coarser_mesh_eV": 0.0}}, {"height_ang": 11.36, "role": "the reference", "stands_at_eV": 0.0, "r2SCAN": {"without_the_guest": {"stacking": "cubic", "neighbours_ang": "12 Cu at 2.528", "bader_charge_e": 0.0}, "neighbours_ang": "6 Cu at 2.584, 6 Cu at 2.596", "move_off_the_site_ang": 0.0, "bader_charge_e": -0.17}}], "change_in_the_fault's_energy_for_each_percent_of_those_sites_mJ_per_m2": {"about": "It's an estimate for dilute guests spread at random, with no segregation. One part sums the energies on the 6 atomic planes of Cu nearest the fault, and is uncertain by about 0.9, from the reference alone. The other is from the fault's own stress, as each per cent changes the lattice by +0.182%, taken as alike along all axes.", "r2SCAN": -0.6, "its_parts": {"from_the_sites": -1.2, "from_the_lattice": 0.6}}, "relaxation_volume_at_the_reference_from_the_cell's_pressure_r2SCAN_ang3": 6.3, "clean_fault_r2SCAN": {"energy_mJ_per_m2": 50.4, "expansion_along_the_normal_ang": 0.01, "volume_for_each_site_ang3": 11.43}, "perfect_crystal_r2SCAN": {"space_group": "Fm-3m (225)", "unstrained_cell_to_which_the_indices_refer": {"a_ang": 3.576, "b_ang": 3.576, "c_ang": 3.576, "alpha": 90.0, "beta": 90.0, "gamma": 90.0}, "bulk_modulus_at_fixed_shape_and_sites_GPa": 162}, "structures_r2SCAN": {"about": "The atoms are those nearest the guest, in Å from it, with z along the fault's normal.", "cell_ang": [[7.585, -4.379, 0.0], [0.0, 8.759, 0.0], [0.0, 0.0, 22.719]], "at_a_height_of_-1.04_ang": ["Ag 0.000 0.000 0.000", "Cu 1.299 2.235 0.004", "Cu 2.585 0.007 0.004", "Cu -1.286 -2.242 0.004", "Cu 1.286 -2.242 0.004", "Cu -2.585 0.007 0.004", "Cu -1.299 2.235 0.004", "Cu 1.295 0.747 -2.125", "Cu 0.000 -1.495 -2.125", "Cu -1.295 0.747 -2.125", "Cu 1.292 0.746 2.133", "Cu 0.000 -1.492 2.133", "Cu -1.292 0.746 2.133", "Cu -2.519 -1.454 -2.068", "Cu 2.519 -1.454 -2.068", "Cu 0.000 2.908 -2.068", "Cu -2.521 -1.455 2.083", "Cu 2.521 -1.455 2.083", "Cu 0.000 2.911 2.083", "Cu 0.000 0.000 4.166", "Cu -3.786 -2.186 0.005", "Cu 0.000 4.372 0.005", "Cu 3.786 -2.186 0.005", "Cu 1.262 -3.663 -2.075", "Cu -2.541 2.925 -2.075", "Cu 1.264 -3.661 2.090", "Cu -2.538 2.925 2.090", "Cu -1.265 -0.731 -4.153", "Cu 0.000 1.461 -4.153", "Cu 1.265 -0.731 -4.153"], "at_the_reference": ["Ag 0.000 0.000 0.000", "Cu 1.292 2.238 0.000", "Cu 2.584 0.000 0.000", "Cu -1.292 -2.238 0.000", "Cu 1.292 -2.238 0.000", "Cu -2.584 0.000 0.000", "Cu -1.292 2.238 0.000", "Cu 1.294 0.747 -2.123", "Cu -1.294 -0.747 2.123", "Cu 1.294 -0.747 2.123", "Cu 0.000 -1.495 -2.123", "Cu 0.000 1.495 2.123", "Cu -1.294 0.747 -2.123", "Cu 2.521 1.455 2.069", "Cu -2.521 -1.455 -2.069", "Cu 0.000 -2.911 2.069", "Cu 2.521 -1.455 -2.069", "Cu -2.521 1.455 2.069", "Cu 0.000 2.911 -2.069", "Cu 3.793 2.190 0.000", "Cu 0.000 4.379 0.000", "Cu 3.793 -2.190 0.000", "Cu 2.540 -2.925 2.076", "Cu 1.263 -3.662 -2.076", "Cu -1.263 3.662 2.076", "Cu -2.540 2.925 -2.076", "Cu 1.265 0.731 4.153", "Cu -1.265 -0.731 -4.153", "Cu 0.000 -1.461 4.153", "Cu 1.265 -0.731 -4.153"]}, "run_times": ["r²SCAN relaxation of the perfect crystal, in the DFT code (1 atoms): 12 s on 8 vCPUs (AMD EPYC).", "r²SCAN relaxation of a fault, with single points of it and of the perfect crystal, in the DFT code (11 atoms): 221 s on 16 vCPUs (AMD EPYC).", "a search of a guest's sites and forms on the learned potential PET-MAD (132 atoms): 52 s on 16 vCPUs (Intel Xeon).", "r²SCAN runs of the wide cell without a guest, in the DFT code, 2 runs (132 atoms): 42 to 160 s each on 16 vCPUs (AMD EPYC).", "r²SCAN relaxation and single point of a guest at one site, in the DFT code, 5 runs (132 atoms): 773 to 1,081 s each on 16 vCPUs (AMD EPYC).", "PBEsol search for the perfect crystal's volume, in the DFT code (1 atoms): 4 s on 8 vCPUs (AMD EPYC).", "PBEsol single points on r²SCAN's structures, in the DFT code, 3 runs (132 atoms): 213 to 637 s each on 16 vCPUs (AMD EPYC).", "RPBE search for the perfect crystal's volume, in the DFT code (1 atoms): 6 s on 8 vCPUs (AMD EPYC).", "RPBE single points on r²SCAN's structures, in the DFT code, 3 runs (132 atoms): 252 to 429 s each on 16 vCPUs (AMD EPYC)."]}